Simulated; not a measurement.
{"formula": "ZnV3O7", "space_group": "Pnma", "property": "orbital make-up of the electronic states", "method": {"name": "r²SCAN+U (U = 1 eV on V), with Löwdin's projections of the states", "program": "our DFT code", "known_error": "In our tests on eleven compounds of Cr to Ni, VASP's U, which acts on other orbitals than our DFT code's, gave the d states 1 to 9 points more of the valence edge, in one made the lowest empty state another band's, and moved the d states' centre up by up to 0.4 eV and the anion's p down by up to 0.6 in the five where those were compared, while another choice of orbitals often changes a share by 10 to 60% of itself."}, "notes": ["Our DFT code projects the states on free atoms' orbitals, made orthogonal by Löwdin's method, and our own script averages over energy, so counts and shares are approximate.", "A shell's centre is the mean energy of the middle 80% of its filled states, over all its element's atoms, and its marks are the means around their 10% and 90% points. Its count includes its share of the bonds, so a formally empty shell has one too.", "What a shell has below the lowest energy that is counted, as in the 2s bands of N, O and F, is left out, so its count can be short.", "In our tests against measurement (in arXiv:1505.05245 and arXiv:2007.11150), r²SCAN put the d states of Zn and Cd 1.6 to 3.2 eV too high.", "Energies are from the valence-band top, and states are counted down to −12 eV, or −17 for Zn 3d. A shell may have gaps between its marks, so its centre is a mean and needn't be a level. Weight in a distant band can pull a mark far out, and the centre too.", "The U lowers the filled states of the shell that it acts on and raises the empty ones, so these figures depend on its size.", "The shares of the highest filled and the lowest empty state are means over any states that are degenerate with them. Those within 0.3 eV can differ, since a flatter band nearby can outweigh that state.", "The rest of the states lies in shells that aren't named, such as most elements' outer s, or in no orbital, as between the atoms. Most metals' empty p shells aren't projected on, so their neighbours' counts and shares take in part of that weight.", "The remaining notes are on the crystal's structure and ground state.", "r²SCAN+U can choose the wrong magnetic order, or give one to a crystal that really has none.", "A U can give moments to a compound with one d electron that really has none, as it does the metal SrVO₃, and VO₂, whose ions really pair."], "caution": "The crystal's structure or ground state is in some doubt; see the notes after the results.", "values": {"filled_shells": {"Zn 3d": {"electrons_per_atom": 9.9, "centre_eV": -5.92, "lower_mark_eV": -6.7, "upper_mark_eV": -3.6}, "V 3d": {"electrons_per_atom": 3.0, "centre_eV": -3.52, "lower_mark_eV": -6.1, "upper_mark_eV": -0.1}, "O 2p": {"electrons_per_atom": 4.9, "centre_eV": -4.12, "lower_mark_eV": -6.3, "upper_mark_eV": -2.4}}, "shares_within_0.3_eV_of_the_valence_band_top_percent": {"V 3d": 77, "O 2p": 21, "the rest": 3}, "shares_within_0.3_eV_of_the_conduction_band_bottom_percent": {"V 3d": 73, "O 2p": 18, "the rest": 8}, "shares_of_the_highest_filled_state_percent": {"V 3d": 76, "O 2p": 20, "the rest": 4}, "shares_of_the_lowest_empty_state_percent": {"V 3d": 70, "O 2p": 15, "the rest": 15}, "other_spins_edge_below_the_valence_band_top_eV": 1.88, "other_spins_edge_above_the_conduction_band_bottom_eV": 0.58, "top_and_bottom_have_opposite_spins": false}, "structure": {"cell": {"a": 9.985, "b": 10.087, "c": 5.322}, "sites": [["Zn", "4c", 0.0611, 0.25, 0.1165], ["V", "4c", 0.2818, 0.25, 0.7246], ["V", "8d", 0.1851, 0.5295, 0.7338], ["O", "4c", 0.4451, 0.25, 0.707], ["O", "8d", 0.0353, 0.5954, 0.7374], ["O", "8d", 0.2094, 0.1211, 0.9714], ["O", "8d", 0.219, 0.1145, 0.5016]], "relaxed_in": "r²SCAN+U (U = 1 eV on V)", "starting_structure": "a calculated one from the Alexandria database"}, "ground_state": {"method": "r²SCAN+U", "program": "our DFT code", "energy_above_hull_meV_per_atom": 40, "magnetic_order": "ferromagnetic"}, "notes_on_the_results": {"notes": ["The remaining notes are on the crystal's structure and ground state.", "The electrons with a U may settle in several states, and this is the lowest that a search found in this cell."]}, "run_times": {"this_property": ["Our DFT code, r²SCAN+U single point with density of states (44 atoms, 45 k-points, 396-point k-mesh for the density of states, spin-polarised): 12 min on 16 vCPUs (AMD EPYC)."]}}